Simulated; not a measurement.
{"formula": "Bi5Nb3O15", "space_group": "Pnc2", "property": "Bader charges", "method": {"name": "r²SCAN+rVV10, with Bader's analysis of the density", "program": "our DFT code", "known_error": "In our tests on over 100 crystals, our DFT code's and VASP's mean charges of an element differed by 0.01 e in the median, and by about 0.3 e at most, in perchlorates, where our DFT code's match a calculation with all the electrons."}, "notes": ["Sites are numbered by element in the order of the structure's list, and are given only where an element's atoms differ by 0.05 e or more.", "A Bader charge is not an oxidation state: in a salt it's usually smaller, and in an alloy it also counts how the atoms share the space.", "Our own script averages the atoms' charges, and gives any maximum of the density on a bond between two like atoms of a non-metal or metalloid to those atoms.", "The values leave out spin–orbit coupling.", "The remaining notes are on the crystal's structure and ground state.", "The gap in r²SCAN+rVV10 is typically 20 to 30% too narrow, by our tests."], "values": {"mean_charges_e": {"Bi": 1.97, "Nb": 2.84, "O": -1.22}, "charges_of_unlike_sites_e": {"Bi1": 1.99, "Bi2": 1.93, "Bi3": 2.01, "O1": -1.3, "O2": -1.25, "O3": -1.25, "O4": -1.1, "O5": -1.22, "O6": -1.23, "O7": -1.25, "O8": -1.23}, "mean_basin_volumes_Å3": {"Bi": 18.9, "Nb": 9.3, "O": 13.4}}, "structure": {"cell": {"a": 21.429, "b": 5.459, "c": 5.53}, "sites": [["Bi", "2a", 0, 0, 0], ["Bi", "4c", 0.257, 0.0097, 0.0581], ["Bi", "4c", 0.3765, 0.5207, 0.0155], ["Nb", "2b", 0.5, 0, 0.0751], ["Nb", "4c", 0.1093, 0.0004, 0.5809], ["O", "2a", 0, 0, 0.6177], ["O", "4c", 0.0904, 0.7711, 0.8681], ["O", "4c", 0.0885, 0.2446, 0.8529], ["O", "4c", 0.1919, 0.0082, 0.5864], ["O", "4c", 0.3063, 0.7495, 0.3251], ["O", "4c", 0.3084, 0.2444, 0.3134], ["O", "4c", 0.4117, 0.5922, 0.6356], ["O", "4c", 0.4804, 0.2459, 0.3635]], "relaxed_in": "r²SCAN+rVV10", "starting_structure": "a calculated one from the Materials Project"}, "ground_state": {"method": "r²SCAN+rVV10", "program": "our DFT code", "energy_above_hull_meV_per_atom": 14, "magnetic_order": "none"}, "run_times": {"this_property": ["Our DFT code, r²SCAN+rVV10 single point with Bader charges (46 atoms, 64 k-points): 44 s on 16 vCPUs (AMD EPYC)."]}}